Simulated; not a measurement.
{"material": "amorphous SiO₂/largely crystalline HfO₂ with an oxide layer of 75% B and 25% Tm", "family": "dipole layers between amorphous silica and largely crystalline hafnia", "design": {"dopant": "Tm", "codopant": "B", "share": 75}, "added_cations_1e14_per_cm2": {"B": 5.44, "Tm": 1.81}, "method": "Learned potentials made this structure. NEP89 quenched the two films, and PET-MAD relaxed them, and then, with every mass set to 25 u, melted the middle of the stack at 5000 K, held it at 3200 K for 4.5 ps, cooled it to 1400 K in 9 ps and then to 100 K, and relaxed it. r²SCAN in our DFT code at 500 eV (PAW, Γ point, dipole correction) then relaxed it for up to 12 steps, towards 0.12 eV/Å. Atoms tagged 0 stayed where the potentials put them, and those tagged 2 moved as one body. The undoped stacks' and crystalline oxides' values were calculated beforehand in our DFT code, with the same PAW files. A threshold shift is the vacuum step of a blank, which is the same stack with a layer of HfO₂, less this stack's. The learned potential is poor for open 4f shells, so it melted Lu in place of Tm, and only the DFT relaxation tells the two apart. There Tm is trivalent, with its 4f electrons held in the core, so their levels are left out of the gap.", "check_against_measurements": "This method missed its check: for six elements, differences between mean shifts were 0.32 V off, where 0.25 was allowed and predicting no change gives 0.44. That supports a large change's direction, and not its size. The other quantities are unchecked. No measured shift was compared for B. No measured shift was compared for Tm.", "limits": "There is no silicon channel, gate metal or fixed charge, and the layer was put at the interface by hand. The potentials have no explicit long-range electrostatics. PET-MAD's energies favour large dipoles more than r²SCAN's do, so it probably exaggerates differences between layers. The slab's free faces can set its gap. The melt's height is fixed by an assumed volume for each oxide, which the added thickness mostly repeats.", "note": "This is one small glass. Its step scatters from glass to glass by 0.6 to 1.2 V, depending on the layer, so only the mean of many is a prediction. A state's shares are as our DFT code divides it among the atoms, and another division would give other shares.", "caution": "Some of these results are doubtful; see the notes after them.", "zero_of_the_shifts": "The blank only adds HfO₂ to HfO₂, which should shift nothing, yet its vacuum step lies 0.26 ± 0.05 V from that of the stack with no layer, for an unknown cause. So the zero of these shifts is unsure by about that much, and those from the blank were mostly more negative than the measured ones. This layer's mean shift is negative from the blank and positive from the stack with no layer, so the calculation doesn't show which way it moves a threshold.", "threshold_shift_of_all_cells_V": {"mean": -0.228, "standard_error": 0.086, "cells": 127, "mean_from_the_stack_with_no_layer": 0.036}, "r2SCAN": {"vacuum_step_hafnia_less_silica_eV": -2.631, "slab_gap_eV": 3.391, "highest_filled_state_shares": {"O": 0.95, "Si": 0.03, "Hf": 0.0, "Tm": 0.01, "B": 0.0}, "lowest_empty_state_shares": {"O": 0.4, "Si": 0.0, "Hf": 0.59, "Tm": 0.0, "B": 0.01}, "threshold_shift_V": 0.707, "largest_force_left_eV_per_angstrom": 0.1, "dopants": {"B": {"effective_coordination_number": 3.0, "oxygen_bond_angstrom": 1.381, "share_of_its_oxygens_on_Si": 0.29, "share_of_its_oxygens_on_Hf": 0.53}, "Tm": {"effective_coordination_number": 5.45, "oxygen_bond_angstrom": 2.251, "share_of_its_oxygens_on_Si": 0.38, "share_of_its_oxygens_on_Hf": 0.46}}, "Si_O_Si_bridges": 42, "oxygens_on_one_Si": 12, "O_O_bonds": 0}, "structure_from_the_learned_potentials": {"cell_angstrom": [10.5, 10.5, 29.0], "elements": "O O O O O Si O Si O O O O Si O Si O Si O Si O O O O Si O Si Si Si O Si O O O Si O Si Si O Si Si O O Si O O Si O Si O O O O O O O Si Si O O O O Si O O O O O O Si O O Si O O O O Hf O Hf Hf Hf Hf O O O O O O O Hf O O O O O O Hf O Hf Hf O O O O O O Hf O O O O Hf O Hf O O O Hf O Hf O O O O Hf O O O O O Hf Hf Hf O O Hf Hf O O Hf O Hf Hf Hf Tm O O O B O B O O B O B O O Tm O B O B O", "tags": "11101000101010011001111111101001000111111101001000110011101000000100001011211122222121222121112122121111212211212121222222112212221211111211211211111111111111111111", "positions_angstrom": [[4.348, 1.32, 10.821], [2.217, 7.984, 10.134], [4.974, 7.151, 10.252], [7.817, 4.798, 8.11], [1.319, 5.238, 11.158], [1.522, 1.25, 6.36], [5.402, 3.393, 7.854], [4.64, 0.647, 6.491], [5.903, 10.141, 12.951], [2.52, 8.545, 5.54], [4.109, 4.573, 9.916], [1.077, 5.396, 6.84], [4.696, 0.274, 9.609], [9.558, 6.74, 8.072], [8.636, 4.002, 6.954], [9.668, 0.988, 9.657], [1.988, 6.069, 12.35], [3.071, 0.876, 6.246], [10.462, 2.067, 8.713], [6.004, 5.567, 17.396], [0.321, 9.597, 11.134], [7.569, 6.899, 9.595], [3.789, 1.307, 13.49], [1.467, 5.352, 15.355], [7.734, 2.045, 14.455], [1.709, 8.816, 11.456], [5.833, 6.662, 18.599], [1.106, 8.886, 6.257], [10.33, 5.062, 15.393], [4.436, 5.568, 5.858], [0.708, 10.421, 5.797], [0.504, 3.116, 9.859], [4.964, 9.688, 5.857], [10.241, 6.297, 6.652], [1.336, 2.779, 5.754], [6.74, 9.726, 11.676], [4.608, 5.707, 10.957], [8.225, 10.4, 11.53], [3.311, 0.888, 12.005], [9.731, 0.312, 11.158], [3.587, 5.888, 12.169], [9.404, 5.15, 10.213], [2.011, 4.146, 6.386], [10.214, 1.248, 12.464], [1.316, 8.785, 7.884], [4.153, 4.334, 8.338], [1.917, 1.664, 11.698], [5.995, 3.208, 6.329], [0.04, 7.7, 5.874], [4.352, 5.691, 7.479], [1.472, 7.597, 12.488], [2.86, 9.804, 12.052], [7.597, 3.036, 6.224], [9.241, 5.176, 5.985], [3.197, 10.158, 9.404], [0.044, 4.263, 10.914], [6.534, 6.991, 10.796], [9.753, 3.099, 7.695], [7.019, 8.118, 11.803], [5.626, 4.54, 5.464], [3.855, 8.33, 7.779], [4.02, 8.399, 6.149], [4.667, 7.1, 5.413], [5.421, 1.825, 5.725], [1.115, 1.322, 7.905], [5.946, 9.942, 10.226], [2.792, 3.655, 7.74], [5.012, 0.698, 8.075], [2.661, 8.774, 8.801], [3.067, 4.83, 5.345], [6.165, 5.515, 11.482], [8.626, 5.834, 9.04], [2.163, 0.192, 20.029], [2.483, 1.365, 16.182], [2.22, 1.91, 23.654], [7.572, 2.867, 17.667], [9.384, 6.772, 18.415], [7.199, 7.534, 18.731], [7.47, 8.308, 23.227], [2.218, 5.721, 22.132], [0.469, 8.309, 23.23], [0.47, 3.057, 23.229], [7.47, 6.835, 21.839], [9.147, 0.263, 19.931], [0.469, 9.559, 21.645], [4.437, 6.481, 15.853], [0.47, 1.586, 21.839], [5.72, 7.163, 23.653], [0.47, 4.309, 21.647], [3.942, 9.445, 19.499], [9.217, 9.602, 23.6], [4.499, 7.594, 18.644], [2.188, 4.053, 15.88], [0.405, 2.648, 17.941], [9.218, 1.91, 23.653], [0.416, 0.115, 18.026], [3.97, 8.308, 23.23], [7.468, 1.585, 21.839], [9.29, 1.46, 18.093], [5.718, 5.721, 22.131], [1.265, 2.37, 13.887], [2.278, 5.421, 20.007], [5.783, 5.611, 19.918], [3.485, 8.544, 15.119], [2.219, 7.161, 23.656], [0.517, 7.883, 18.019], [5.718, 0.472, 22.129], [9.219, 7.161, 23.655], [9.147, 2.86, 19.709], [2.274, 8.17, 19.694], [3.967, 4.307, 21.648], [0.535, 9.3, 19.542], [7.469, 9.558, 21.643], [6.603, 3.122, 15.905], [3.967, 9.558, 21.646], [1.701, 5.429, 13.781], [2.217, 9.603, 23.603], [2.218, 0.472, 22.13], [0.469, 6.836, 21.84], [9.219, 0.473, 22.128], [5.719, 1.912, 23.654], [5.718, 4.353, 23.605], [2.082, 6.722, 16.091], [9.297, 8.235, 19.846], [7.469, 3.057, 23.23], [3.969, 1.585, 21.84], [9.029, 5.38, 19.857], [3.969, 6.834, 21.843], [7.467, 4.308, 21.646], [2.216, 4.352, 23.606], [7.414, 3.869, 19.528], [9.219, 5.722, 22.13], [7.592, 9.415, 19.56], [9.91, 3.855, 12.313], [5.784, 10.232, 19.97], [2.091, 1.258, 18.091], [3.992, 4.082, 19.561], [9.218, 4.351, 23.603], [6.018, 9.287, 16.564], [3.314, 2.588, 15.045], [5.72, 9.603, 23.603], [0.494, 3.937, 19.482], [2.215, 6.66, 18.34], [3.969, 3.057, 23.231], [4.972, 10.112, 14.812], [8.702, 6.323, 16.624], [5.236, 1.7, 15.608], [3.696, 0.071, 17.997], [8.301, 1.046, 15.225], [4.857, 4.134, 15.861], [4.703, 5.341, 16.655], [2.42, 2.884, 19.385], [5.639, 3.008, 19.632], [7.168, 9.901, 16.558], [7.906, 10.281, 17.709], [3.417, 7.335, 15.601], [3.711, 5.16, 17.829], [7.671, 10.344, 15.329], [9.698, 3.119, 14.18], [8.118, 4.458, 15.224], [1.001, 1.776, 12.696], [9.368, 1.452, 15.974], [8.998, 5.344, 15.77], [0.522, 5.428, 18.176]]}, "structure_after_r2SCAN": {"cell_angstrom": [10.5, 10.5, 29.0], "elements": "O O O O O Si O Si O O O O Si O Si O Si O Si O O O O Si O Si Si Si O Si O O O Si O Si Si O Si Si O O Si O O Si O Si O O O O O O O Si Si O O O O Si O O O O O O Si O O Si O O O O Hf O Hf Hf Hf Hf O O O O O O O Hf O O O O O O Hf O Hf Hf O O O O O O Hf O O O O Hf O Hf O O O Hf O Hf O O O O Hf O O O O O Hf Hf Hf O O Hf Hf O O Hf O Hf Hf Hf Tm O O O B O B O O B O B O O Tm O B O B O", "tags": "11101000101010011001111111101001000111111101001000110011101000000100001011211122222121222121112122121111212211212121222222112212221211111211211211111111111111111111", "positions_angstrom": [[4.31, 1.294, 10.832], [2.213, 7.961, 10.122], [4.974, 7.125, 10.217], [7.817, 4.798, 8.11], [1.304, 5.184, 11.166], [1.522, 1.25, 6.36], [5.402, 3.393, 7.854], [4.64, 0.647, 6.491], [5.79, 10.091, 12.907], [2.52, 8.545, 5.54], [4.096, 4.558, 9.92], [1.077, 5.396, 6.84], [4.669, 0.269, 9.597], [9.558, 6.74, 8.072], [8.636, 4.002, 6.954], [9.646, 0.97, 9.634], [1.968, 6.032, 12.343], [3.071, 0.876, 6.246], [10.462, 2.067, 8.713], [5.808, 5.14, 17.362], [0.261, 9.535, 11.109], [7.581, 6.898, 9.618], [3.694, 1.224, 13.487], [1.286, 5.19, 15.278], [7.529, 1.833, 14.424], [1.653, 8.758, 11.439], [5.62, 6.223, 18.58], [1.106, 8.886, 6.257], [10.148, 4.974, 15.202], [4.436, 5.568, 5.858], [0.708, 10.421, 5.797], [0.497, 3.092, 9.869], [4.964, 9.688, 5.857], [10.241, 6.297, 6.652], [1.336, 2.779, 5.754], [6.671, 9.685, 11.657], [4.59, 5.702, 10.944], [8.158, 10.356, 11.494], [3.254, 0.825, 11.983], [9.665, 0.245, 11.104], [3.567, 5.922, 12.148], [9.394, 5.14, 10.218], [2.011, 4.146, 6.386], [10.132, 1.172, 12.424], [1.316, 8.785, 7.884], [4.153, 4.334, 8.338], [1.851, 1.592, 11.678], [5.995, 3.208, 6.329], [0.04, 7.7, 5.874], [4.352, 5.691, 7.479], [1.404, 7.543, 12.474], [2.805, 9.743, 12.045], [7.597, 3.036, 6.224], [9.241, 5.176, 5.985], [3.166, 10.168, 9.396], [0.018, 4.231, 10.914], [6.52, 6.962, 10.792], [9.753, 3.099, 7.695], [6.97, 8.087, 11.82], [5.626, 4.54, 5.464], [3.855, 8.33, 7.779], [4.02, 8.399, 6.149], [4.667, 7.1, 5.413], [5.421, 1.825, 5.725], [1.115, 1.322, 7.905], [5.896, 9.904, 10.207], [2.792, 3.655, 7.74], [5.012, 0.698, 8.075], [2.661, 8.774, 8.801], [3.067, 4.83, 5.345], [6.138, 5.498, 11.488], [8.626, 5.834, 9.04], [1.939, -0.242, 19.995], [2.351, 1.151, 16.196], [1.986, 1.427, 23.614], [7.387, 2.546, 17.596], [9.148, 6.363, 18.39], [6.97, 7.108, 18.723], [7.236, 7.825, 23.187], [1.984, 5.238, 22.092], [0.235, 7.826, 23.189], [0.236, 2.574, 23.189], [7.236, 6.352, 21.799], [8.919, -0.176, 19.897], [0.235, 9.076, 21.604], [4.263, 6.255, 15.93], [0.236, 1.103, 21.799], [5.486, 6.68, 23.613], [0.236, 3.826, 21.606], [3.711, 8.997, 19.446], [8.983, 9.119, 23.56], [4.288, 7.149, 18.657], [1.901, 3.857, 15.85], [0.187, 2.248, 17.889], [8.984, 1.427, 23.613], [0.185, -0.289, 17.975], [3.736, 7.824, 23.19], [7.234, 1.102, 21.799], [9.074, 1.059, 18.018], [5.485, 5.238, 22.091], [1.157, 2.208, 13.889], [2.041, 4.97, 19.967], [5.561, 5.165, 19.885], [3.346, 8.289, 15.058], [1.985, 6.678, 23.615], [0.28, 7.471, 18.003], [5.484, -0.011, 22.088], [8.985, 6.678, 23.614], [8.921, 2.406, 19.668], [2.041, 7.732, 19.672], [3.733, 3.824, 21.608], [0.3, 8.886, 19.49], [7.235, 9.075, 21.603], [6.388, 2.917, 15.857], [3.733, 9.074, 21.606], [1.727, 5.337, 13.762], [1.983, 9.12, 23.563], [1.984, -0.011, 22.09], [0.236, 6.353, 21.8], [8.985, -0.01, 22.088], [5.485, 1.429, 23.614], [5.484, 3.87, 23.565], [1.913, 6.509, 16.101], [9.061, 7.817, 19.809], [7.235, 2.574, 23.189], [3.735, 1.102, 21.8], [8.796, 4.927, 19.812], [3.735, 6.351, 21.803], [7.233, 3.825, 21.606], [1.982, 3.869, 23.566], [7.197, 3.42, 19.48], [8.985, 5.239, 22.09], [7.36, 9.002, 19.506], [9.882, 3.776, 12.302], [5.545, 9.807, 19.934], [1.87, 0.832, 18.04], [3.766, 3.653, 19.506], [8.985, 3.868, 23.562], [5.775, 8.951, 16.577], [3.086, 2.421, 15.036], [5.486, 9.12, 23.562], [0.267, 3.513, 19.428], [1.98, 6.248, 18.307], [3.735, 2.574, 23.19], [4.83, 9.924, 14.779], [8.508, 6.095, 16.557], [5.072, 1.47, 15.677], [3.365, -0.486, 17.892], [8.033, 0.798, 15.185], [4.606, 3.912, 15.702], [4.476, 5.032, 16.605], [2.206, 2.448, 19.331], [5.404, 2.574, 19.556], [6.907, 9.592, 16.546], [7.708, 9.899, 17.67], [3.266, 7.112, 15.605], [3.508, 4.759, 17.783], [7.3, 10.147, 15.315], [9.521, 2.893, 14.094], [7.976, 4.215, 15.173], [0.924, 1.669, 12.664], [9.149, 1.09, 15.91], [8.828, 5.157, 15.66], [0.28, 5.022, 18.139]]}, "notes_on_the_results": {"known_limit": "Where our DFT code holds a lanthanide's 4f shell in the core, it uses pslibrary's PAW files with an added f projector. That projector was set by agreement with VASP, so a repeat in VASP isn't wholly independent. "}, "run_times": ["melt and quench of 2 cells with the learned potential PET-MAD, 64 runs (164 atoms): 2,099 to 4,952 s each on 4 vCPUs (AMD EPYC, Intel Xeon).", "r²SCAN relaxation in our DFT code, 128 runs (164 atoms): 104 to 811 s each on 16 vCPUs (AMD EPYC, Intel Xeon).", "HSE06 single point in our DFT code, 4 runs (164 atoms): 453 to 1,046 s each on 16 vCPUs (AMD EPYC, Intel Xeon)."]}